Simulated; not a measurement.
{"formula": "ScAgIn", "space_group": "P-6m2", "property": "plasma frequency and Fermi velocity", "method": {"name": "r²SCAN", "program": "The DFT code and BoltzTraP2 26.3.1", "known_error": "In our tests on 28 metals, its plasma frequencies missed the measured ones by 13% in the median and were mostly too high, most of all in the magnets Fe and FeSn, at 1.7 and 2.6 times the measured."}, "notes": ["BoltzTraP2 interpolated the bands from 264 irreducible k-points. The sums over the Fermi surface are at 300 K, without spin–orbit coupling. The plasma frequency is Drude's, unscreened. All electrons are taken to have one mean free path λ, which isn't calculated. Correlations that make electrons heavier are left out.", "These are the figures of the magnetic order that is given, and can change much with that order.", "The remaining notes are on the crystal's structure and ground state.", "r²SCAN can give a metal moments that are too large, or that the real one lacks, and can choose the wrong order."], "caution": "The crystal's structure or ground state is in some doubt; see the notes after the results.", "values": {"plasma_frequency_eV": 4.51, "rms_fermi_velocity_1e5_m_per_s": 5.19, "resistivity_times_mean_free_path_1e-16_ohm_m2": 13.9, "lowest_plasma_frequency_eV": 3.71, "highest_plasma_frequency_eV": 5.78, "resistivity_times_mean_free_path_along_best_axis_1e-16_ohm_m2": 9.07, "resistivity_times_mean_free_path_along_worst_axis_1e-16_ohm_m2": 18.8, "spin_polarisation_of_current_percent": 6}, "structure": {"cell": {"a": 4.739, "c": 3.215}, "sites": [["Sc", "1a", 0, 0, 0], ["Ag", "1d", "1/3", "2/3", 0.5], ["In", "1f", "2/3", "1/3", 0.5]], "relaxed_in": "r²SCAN", "starting_structure": "a calculated one from the Alexandria database"}, "ground_state": {"method": "r²SCAN", "program": "dft", "energy_above_hull_meV_per_atom": 21, "magnetic_order": "ferromagnetic"}, "notes_on_the_results": {"notes": ["The plasma frequency is 3.71 eV in the ab plane and 5.78 along c, with a root mean square of 4.51.", "The resistivity times λ is 18.8 × 10⁻¹⁶ Ω m² in the ab plane and 9.07 along c, with a harmonic mean of 13.9.", "The mean plasma frequency is 3.29 eV for the majority spin and 3.08 eV for the minority spin, which add in squares. In these sums the two spins have 0.42 and 0.18 states per eV and atom, with root-mean-square velocities of 4.53 and 6.47 × 10⁵ m/s. With one relaxation time, the current's spin polarisation is 6%, in favour of the majority spin.", "The remaining notes are on the crystal's structure and ground state.", "Another structure of this formula, one from OQMD in space group P-62m, lies 12 meV per atom below the crystal."]}, "run_times": {"this_property": ["r²SCAN single point with band energies, 2 runs (3 atoms, 4,116 k-points, spin-polarised): 30 s (bands at 112 k-points) and 34 s (bands at 264 k-points) on 4 vCPUs (AMD EPYC).", "r²SCAN single point with band energies (3 atoms, 4,116 k-points, bands at 320 k-points, spin-polarised): 14 s on 16 vCPUs (AMD EPYC).", "BoltzTraP2, band interpolation and Boltzmann transport, 2 runs (3 atoms, 8 bands): 23 s (264 irreducible k-points) and 24 s (112 irreducible k-points) on 4 vCPUs (Intel Xeon).", "Together these used 11 vCPU-minutes."]}}